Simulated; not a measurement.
{"formula": "HfCrSi", "space_group": "P4/nmm", "property": "Bader charges", "method": {"name": "r²SCAN, with Bader's analysis of the density", "program": "our DFT code", "known_error": "In our tests on over 100 crystals, our DFT code's and VASP's mean charges of an element differed by 0.01 e in the median, and by about 0.3 e at most, in perchlorates, where our DFT code's match a calculation with all the electrons."}, "notes": ["A Bader charge is not an oxidation state: in a salt it's usually smaller, and in an alloy it also counts how the atoms share the space.", "Our own script averages the atoms' charges, and gives any maximum of the density on a bond between two like atoms of a non-metal or metalloid to those atoms.", "Electrons between the atoms, as in an electride, count as an atom's unless the density has a maximum there.", "The values leave out spin–orbit coupling.", "The remaining notes are on the crystal's structure and ground state.", "r²SCAN can give a metal moments that are too large, or that the real one lacks, and can choose the wrong order.", "r²SCAN's large moments on Cr made several metals' volumes over 5% too large in our tests."], "values": {"mean_charges_e": {"Hf": 1.38, "Cr": 0.37, "Si": -1.75}, "mean_basin_volumes_Å3": {"Hf": 14.9, "Cr": 12.4, "Si": 20.8}}, "structure": {"origin_choice": 2, "cell": {"a": 3.709, "c": 6.989}, "sites": [["Hf", "2c", 0.25, 0.25, 0.3559], ["Cr", "2a", 0.75, 0.25, 0], ["Si", "2c", 0.25, 0.25, 0.7499]], "relaxed_in": "r²SCAN", "starting_structure": "a calculated one from the Alexandria database"}, "ground_state": {"method": "r²SCAN", "program": "our DFT code", "energy_above_hull_meV_per_atom": 0, "magnetic_order": "antiferromagnetic"}, "notes_on_the_results": {"notes": ["The remaining notes are on the crystal's structure and ground state.", "The crystal's relaxation began in space group Pmmn with 6 atoms in the primitive cell, and ended within 0.03 Å of the higher symmetry of space group P4/nmm."]}, "run_times": {"this_property": ["Our DFT code, r²SCAN single point with Bader charges (12 atoms, 484 k-points, spin-polarised): 19 s on 16 vCPUs (Intel Xeon)."]}}